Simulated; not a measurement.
{"material": "ZrAl₃ on GaAs(001)", "family": "metallic compounds on III–V and II–VI semiconductors", "design": {"semiconductor": "GaAs", "face": "(001)", "contact": "ZrAl3"}, "name": "ZrAl₃ on GaAs(001)", "semiconductor": "GaAs", "semiconductor_face": "(001)", "contact": "ZrAl3", "contact_structure": "relaxed from COD 2100751", "contact_space_group": "I4/mmm", "spin": "none, so any magnetic order is left out", "terminating_element": null, "segregated_element": null, "method": "Periodic cells of alternating semiconductor and contact, each with two interfaces and its own orientation of the contact, which takes the strain. The learned potential PET-MAD chose each cell's endings and arrangement. Our DFT code then relaxed all but the semiconductor's middle in r²SCAN (PAW, 480 eV). A barrier joins r²SCAN's Fermi level to the bulk's HSE06 band edges through the electrostatic potential in that middle, with spin–orbit coupling in the valence edge. It and the interface energy are means of the cell's two interfaces. The interface energy is against the bulk semiconductor and the strained contact, whose strain energy is the learned potential's, at the chemical potentials given, and against the pure element for any added atoms. A relaxation has settled once its forces are under 0.12 eV/Å and the next step promises under 0.03 eV, or once they are under 0.35 eV/Å and two steps have gained under 0.03 eV.", "check_against_measurements": {"summary": "This method failed its comparison with measurements on such contacts. Against 47 published barriers of cleanly laid contacts on III–V crystals, nearly all pure metals and two on an antimony-covered face, it was 0.30 eV off (root mean square), and 0.19 eV too low on average. The difference between two contacts on one crystal was 0.22 eV off, which is worse than the 0.17 eV of predicting none, though the difference between two semiconductors under one metal did beat that. These compounds, the ordered alloys and interface energies are unchecked. So these values are this method's, and aren't known to be a real contact's.", "properties": {}}, "notes": ["arsenic's chemical potential is against its layers as r²SCAN relaxed them, which lie much further apart than in grey arsenic", "every interface is clean and at 0 K; the search lets the outer 3 to 4 Å of each crystal mix, which for a reactive metal can take up most or all of the contact, as that may be only 11 Å thick", "the search is short and can miss the lowest arrangement, and the barriers have no image lowering or band bending", "the k-mesh is shifted to leave out the zone's centre, so states at a band's very edge aren't sampled; a negative barrier means that the Fermi level lies in the band, and its size is rough", "VASP supplied the band edges' small steps from the k-mesh to the true extrema, and the spin–orbit shift"], "caution": "Some of these results are doubtful; see the notes after them.", "electron_barrier_eV": 0.69, "hole_barrier_eV": 0.53, "hse06_band_gap_eV": 1.23, "interface_energy_J_per_m2": 0.85, "values_are": "means over the cells", "cells_without_a_result": 0, "barrier_standard_error_eV": 0.1, "barrier_standard_error_is": "from the 0.14 eV by which such a contact's cells usually scatter", "chemical_potentials_against_the_elements_eV": {"Ga": -0.45, "As": -0.45, "Zr": -1.06, "Al": -0.35}, "cells": [{"contact_face": "(001)", "contact_strains_percent": [0.2, 0.2], "area_angstrom2": 64.3, "formula": "Al42As36Ga32Zr16", "electron_barrier_eV": 0.62, "hole_barrier_eV": 0.61, "interface_energy_J_per_m2": 0.69, "k_mesh": [4, 4, 1], "largest_force_eV_per_angstrom": 0.049, "relaxation_settled": true, "thickest_mixed_layer_angstrom": 0.2, "contact_atoms": 58, "contact_atoms_over_3.6_angstrom_from_the_semiconductors": 40, "structure_from_the_learned_potential": {"lattice_angstrom": [[8.019, 0.0, 0.0], [0.0, 8.019, 0.0], [-1.998, -1.987, 39.717]], "species": ["Al", "Al", "Al", "Al", "Al", "Al", "Al", "Al", "Al", "Al", "Al", "Al", "Zr", "Zr", "Zr", "Zr", "As", "As", "As", "As", "Al", "Ga", "Ga", "Ga", "Ga", "As", "As", "As", "As", "Ga", "Ga", "Ga", "Ga", "As", "As", "As", "As", "Ga", "Ga", "Ga", "Ga", "As", "As", "As", "As", "Ga", "Ga", "Ga", "Ga", "As", "As", "As", "As", "Ga", "Ga", "Ga", "Ga", "As", "As", "As", "As", "Ga", "Ga", "Ga", "Ga", "As", "As", "As", "As", "Ga", "Ga", "Ga", "Ga", "As", "As", "As", "As", "Ga", "Ga", "Ga", "Ga", "Al", "As", "As", "As", "As", "Zr", "Zr", "Zr", "Zr", "Al", "Al", "Al", "Al", "Al", "Al", "Al", "Al", "Al", "Al", "Al", "Al", "Al", "Al", "Al", "Al", "Zr", "Zr", "Zr", "Zr", "Al", "Al", "Al", "Al", "Al", "Al", "Al", "Al", "Zr", "Zr", "Zr", "Zr", "Al", "Al", "Al", "Al"], "cartesian_positions_angstrom": [[2.001, 7.975, -15.604], [2.001, 4.013, -15.586], [4.058, 1.989, -15.559], [7.968, 1.989, -15.56], [4.033, 5.991, -15.557], [7.993, 5.992, -15.558], [6.013, 8.012, -15.514], [6.013, 3.975, -15.501], [2.004, 1.974, -13.806], [2.005, 6.007, -13.662], [6.014, 5.995, -13.509], [6.016, 1.99, -13.396], [3.959, 7.994, -13.277], [0.052, 7.994, -13.28], [3.944, 4.002, -13.237], [0.066, 4.003, -13.24], [4.098, 1.958, -11.325], [7.93, 1.96, -11.326], [3.958, 6.032, -11.262], [0.057, 6.03, -11.262], [2.001, 0.356, -11.106], [2.004, 3.555, -11.095], [6.017, 6.023, -9.905], [6.013, 1.985, -9.761], [2.006, 6.024, -9.54], [2.006, 3.834, -8.571], [2.006, 0.208, -8.561], [6.015, 4.032, -8.483], [6.016, 7.983, -8.452], [4.004, 3.993, -7.106], [0.006, 3.99, -7.106], [3.991, 0.009, -7.097], [0.02, 0.007, -7.096], [3.988, 6.009, -5.688], [4.006, 2.003, -5.667], [8.042, 6.006, -5.688], [8.024, 2.001, -5.666], [6.015, 2.005, -4.253], [6.015, 6.015, -4.253], [2.005, 2.005, -4.253], [2.005, 6.015, -4.253], [6.015, 4.01, -2.835], [6.015, 0.0, -2.835], [2.005, 4.01, -2.835], [2.005, 0.0, -2.835], [0.0, 0.0, -1.418], [0.0, 4.01, -1.418], [4.01, 0.0, -1.418], [4.01, 4.01, -1.418], [0.0, 2.005, 0.0], [0.0, 6.015, 0.0], [4.01, 2.005, 0.0], [4.01, 6.015, 0.0], [2.005, 6.015, 1.418], [2.005, 2.005, 1.418], [6.015, 6.015, 1.418], [6.015, 2.005, 1.418], [2.005, 0.0, 2.835], [2.005, 4.01, 2.835], [6.015, 0.0, 2.835], [6.015, 4.01, 2.835], [4.01, 4.01, 4.253], [4.01, 0.0, 4.253], [8.019, 4.01, 4.253], [8.019, 0.0, 4.253], [4.008, 6.018, 5.666], [4.008, 2.001, 5.665], [8.024, 6.036, 5.687], [8.024, 1.982, 5.687], [6.004, 1.99, 7.093], [6.003, 6.037, 7.094], [2.02, 6.022, 7.106], [2.02, 1.999, 7.107], [6.046, 4.012, 8.45], [1.977, 4.01, 8.482], [5.792, 0.003, 8.555], [2.171, 8.02, 8.574], [7.996, 8.021, 9.538], [4.024, 4.014, 9.757], [8.005, 4.011, 9.904], [2.454, 8.019, 11.095], [5.645, 8.019, 11.1], [7.988, 6.071, 11.256], [7.986, 1.952, 11.259], [4.046, 5.925, 11.324], [4.047, 2.097, 11.323], [1.998, 6.075, 13.235], [1.999, 1.935, 13.234], [6.028, 6.062, 13.275], [6.026, 1.95, 13.276], [4.01, 4.007, 13.413], [0.005, 4.004, 13.518], [8.012, 8.016, 13.663], [4.025, 8.016, 13.801], [2.021, 4.005, 15.5], [6.004, 4.005, 15.513], [0.006, 5.988, 15.553], [0.006, 2.024, 15.553], [4.008, 5.964, 15.555], [4.007, 2.048, 15.556], [1.985, 8.015, 15.581], [6.041, 8.015, 15.6], [6.019, 2.007, 17.719], [6.02, 6.006, 17.72], [2.008, 2.007, 17.717], [2.008, 6.007, 17.717], [0.006, 8.017, 17.816], [0.006, 4.006, 17.802], [4.012, 8.017, 17.812], [4.012, 4.007, 17.803], [4.013, 2.002, 19.857], [4.013, 6.011, 19.856], [0.003, 2.002, 19.856], [0.003, 6.011, 19.855], [6.018, 4.006, 19.855], [6.019, 8.015, 19.858], [2.011, 4.006, 19.854], [2.01, 8.015, 19.859], [4.019, 4.004, 21.909], [4.019, 8.017, 21.91], [0.009, 4.004, 21.895], [0.009, 8.017, 21.904], [6.017, 2.002, 21.996], [6.017, 6.01, 21.994], [2.018, 2.002, 21.998], [2.019, 6.01, 21.997]]}, "structure_relaxed_in_r2scan": {"lattice_angstrom": [[8.019, 0.0, 0.0], [0.0, 8.019, 0.0], [-1.998, -1.993, 39.722]], "species": ["Al", "Al", "Al", "Al", "Al", "Al", "Al", "Al", "Al", "Al", "Al", "Al", "Zr", "Zr", "Zr", "Zr", "As", "As", "As", "As", "Al", "Ga", "Ga", "Ga", "Ga", "As", "As", "As", "As", "Ga", "Ga", "Ga", "Ga", "As", "As", "As", "As", "Ga", "Ga", "Ga", "Ga", "As", "As", "As", "As", "Ga", "Ga", "Ga", "Ga", "As", "As", "As", "As", "Ga", "Ga", "Ga", "Ga", "As", "As", "As", "As", "Ga", "Ga", "Ga", "Ga", "As", "As", "As", "As", "Ga", "Ga", "Ga", "Ga", "As", "As", "As", "As", "Ga", "Ga", "Ga", "Ga", "Al", "As", "As", "As", "As", "Zr", "Zr", "Zr", "Zr", "Al", "Al", "Al", "Al", "Al", "Al", "Al", "Al", "Al", "Al", "Al", "Al", "Al", "Al", "Al", "Al", "Zr", "Zr", "Zr", "Zr", "Al", "Al", "Al", "Al", "Al", "Al", "Al", "Al", "Zr", "Zr", "Zr", "Zr", "Al", "Al", "Al", "Al"], "cartesian_positions_angstrom": [[2.005, 7.985, -15.649], [2.005, 4.019, -15.636], [4.08, 1.998, -15.58], [7.947, 1.998, -15.58], [4.058, 5.997, -15.567], [7.969, 5.997, -15.567], [6.013, 8.011, -15.56], [6.013, 3.992, -15.55], [2.004, 1.98, -13.85], [2.005, 6.019, -13.718], [6.014, 6.001, -13.48], [6.014, 1.998, -13.427], [3.948, 8.009, -13.288], [0.062, 8.009, -13.289], [3.93, 4.002, -13.246], [0.08, 4.003, -13.246], [4.116, 1.956, -11.308], [7.912, 1.957, -11.31], [3.982, 6.041, -11.276], [0.028, 6.043, -11.276], [2.003, 0.422, -11.098], [2.005, 3.475, -11.12], [6.015, 6.041, -9.897], [6.014, 1.99, -9.749], [2.006, 6.017, -9.594], [2.005, 3.843, -8.578], [2.005, 0.183, -8.556], [6.015, 4.043, -8.465], [6.014, 7.991, -8.423], [3.997, 3.995, -7.106], [0.013, 3.995, -7.106], [3.987, 0.005, -7.087], [0.023, 0.005, -7.087], [3.988, 6.008, -5.68], [4.002, 2.005, -5.663], [8.041, 6.007, -5.68], [8.028, 2.005, -5.663], [6.015, 2.005, -4.253], [6.015, 6.015, -4.253], [2.005, 2.005, -4.253], [2.005, 6.015, -4.253], [6.015, 4.01, -2.835], [6.015, 0.0, -2.835], [2.005, 4.01, -2.835], [2.005, 0.0, -2.835], [0.0, 0.0, -1.418], [0.0, 4.01, -1.418], [4.01, 0.0, -1.418], [4.01, 4.01, -1.418], [0.0, 2.005, 0.0], [0.0, 6.015, 0.0], [4.01, 2.005, 0.0], [4.01, 6.015, 0.0], [2.005, 6.015, 1.418], [2.005, 2.005, 1.418], [6.015, 6.015, 1.418], [6.015, 2.005, 1.418], [2.005, 0.0, 2.835], [2.005, 4.01, 2.835], [6.015, 0.0, 2.835], [6.015, 4.01, 2.835], [4.01, 4.01, 4.253], [4.01, 0.0, 4.253], [8.019, 4.01, 4.253], [8.019, 0.0, 4.253], [4.007, 6.023, 5.662], [4.007, 1.997, 5.661], [8.025, 6.036, 5.679], [8.025, 1.983, 5.679], [6.006, 1.984, 7.084], [6.007, 6.039, 7.084], [2.017, 6.028, 7.104], [2.017, 1.994, 7.104], [6.04, 4.011, 8.419], [1.967, 4.011, 8.462], [5.824, 0.001, 8.551], [2.166, 8.021, 8.574], [8.01, 8.022, 9.587], [4.02, 4.012, 9.744], [7.989, 4.012, 9.894], [2.529, 8.022, 11.115], [5.587, 8.021, 11.094], [7.984, 6.046, 11.271], [7.985, 1.978, 11.271], [4.052, 5.91, 11.302], [4.053, 2.114, 11.302], [2.006, 6.095, 13.238], [2.005, 1.927, 13.239], [6.017, 6.077, 13.282], [6.018, 1.944, 13.282], [4.01, 4.01, 13.416], [0.006, 4.01, 13.472], [8.007, 8.02, 13.703], [4.027, 8.021, 13.849], [2.014, 4.01, 15.543], [6.014, 4.01, 15.552], [0.01, 5.966, 15.559], [0.01, 2.054, 15.56], [4.008, 5.943, 15.573], [4.008, 2.079, 15.573], [1.985, 8.021, 15.627], [6.043, 8.021, 15.641], [6.021, 2.016, 17.706], [6.021, 6.004, 17.706], [2.009, 2.014, 17.705], [2.009, 6.006, 17.706], [0.007, 8.02, 17.8], [0.007, 4.01, 17.81], [4.014, 8.02, 17.791], [4.012, 4.01, 17.808], [4.015, 2.003, 19.859], [4.015, 6.017, 19.859], [0.004, 2.003, 19.861], [0.004, 6.016, 19.861], [6.02, 4.011, 19.855], [6.019, 8.019, 19.852], [2.009, 4.011, 19.855], [2.01, 8.019, 19.852], [4.014, 4.007, 21.906], [4.013, 8.022, 21.907], [0.005, 4.008, 21.914], [0.005, 8.02, 21.918], [6.01, 2.005, 22.007], [6.008, 6.014, 22.006], [2.019, 2.006, 22.008], [2.021, 6.014, 22.007]]}}, {"contact_face": "(001)", "contact_strains_percent": [0.2, 0.2], "area_angstrom2": 80.4, "formula": "Al46As43Ga40Zr20", "electron_barrier_eV": 0.77, "hole_barrier_eV": 0.46, "interface_energy_J_per_m2": 1.01, "rough_electron_barriers_at_the_semiconductors_upper_and_lower_faces_from_the_field_in_its_middle_eV": [0.9, 0.63], "k_mesh": [4, 4, 1], "largest_force_eV_per_angstrom": 0.036, "relaxation_settled": true, "thickest_mixed_layer_angstrom": 0.0, "contact_atoms": 66, "contact_atoms_over_3.6_angstrom_from_the_semiconductors": 36, "structure_from_the_learned_potential": {"lattice_angstrom": [[4.01, 8.019, 0.0], [-8.019, 4.01, 0.0], [4.397, -0.068, 38.352]], "species": ["Al", "Al", "Al", "Al", "Al", "Al", "Al", "Al", "Al", "Al", "Al", "Al", "Al", "Zr", "Zr", "Zr", "Zr", "Zr", "As", "As", "As", "As", "Ga", "Ga", "Ga", "Ga", "Ga", "As", "As", "As", "As", "As", "Ga", "Ga", "Ga", "Ga", "Ga", "As", "As", "As", "As", "As", "Ga", "Ga", "Ga", "Ga", "Ga", "As", "As", "As", "As", "As", "Ga", "Ga", "Ga", "Ga", "Ga", "As", "As", "As", "As", "As", "Ga", "Ga", "Ga", "Ga", "Ga", "As", "As", "As", "As", "As", "Ga", "Ga", "Ga", "Ga", "Ga", "As", "As", "As", "As", "As", "Ga", "Ga", "Ga", "Ga", "Ga", "As", "As", "As", "As", "As", "Ga", "Ga", "Ga", "Ga", "Ga", "As", "As", "As", "Zr", "Zr", "As", "Zr", "Zr", "Zr", "Al", "Al", "Al", "Al", "Al", "Al", "Al", "Al", "Al", "Al", "Al", "Al", "Al", "Al", "Al", "Al", "Al", "Al", "Zr", "Zr", "Zr", "Zr", "Zr", "Al", "Al", "Al", "Al", "Al", "Al", "Al", "Al", "Al", "Al", "Zr", "Zr", "Zr", "Zr", "Zr", "Al", "Al", "Al", "Al", "Al"], "cartesian_positions_angstrom": [[-5.303, 4.558, -15.052], [-2.26, 4.099, -15.014], [1.257, 9.012, -14.998], [-1.792, 9.498, -14.984], [0.403, 3.56, -14.975], [-0.026, 0.803, -14.954], [-2.045, 6.784, -14.925], [-4.492, 10.045, -14.892], [-4.848, 7.239, -14.898], [0.714, 6.33, -14.899], [-4.009, 2.787, -13.746], [-3.305, 8.381, -12.925], [2.424, 7.575, -12.795], [-6.66, 3.364, -12.75], [-1.226, 2.45, -12.684], [-0.438, 7.925, -12.648], [-3.716, 5.507, -12.6], [1.727, 4.708, -12.552], [-6.511, 6.007, -12.13], [-0.99, 5.201, -12.127], [-4.089, 2.592, -11.331], [-4.108, 9.945, -11.076], [-1.782, 2.047, -10.006], [1.665, 6.104, -10.002], [-2.529, 5.9, -9.963], [-5.312, 6.025, -9.925], [-1.984, 10.028, -9.722], [2.005, 4.021, -8.594], [-1.968, 7.908, -8.563], [1.945, 8.065, -8.552], [-5.986, 4.09, -8.479], [-2.014, 3.994, -8.481], [-4.022, 8.06, -7.135], [0.016, 3.979, -7.122], [3.978, 8.032, -7.119], [0.006, 7.991, -7.071], [-3.991, 3.987, -7.04], [-4.02, 1.978, -5.653], [-4.009, 6.04, -5.686], [-4.002, 10.039, -5.691], [-0.011, 1.999, -5.678], [0.016, 5.979, -5.678], [2.005, 6.015, -4.253], [-2.005, 2.005, -4.253], [-2.005, 6.015, -4.253], [-2.005, 10.024, -4.253], [-6.015, 6.015, -4.253], [2.005, 8.019, -2.835], [-2.005, 4.01, -2.835], [-2.005, 8.019, -2.835], [-6.015, 4.01, -2.835], [2.005, 4.01, -2.835], [-4.01, 8.019, -1.418], [4.01, 8.019, -1.418], [0.0, 4.01, -1.418], [0.0, 8.019, -1.418], [-4.01, 4.01, -1.418], [-4.01, 10.024, 0.0], [0.0, 2.005, 0.0], [0.0, 6.015, 0.0], [-4.01, 2.005, 0.0], [-4.01, 6.015, 0.0], [-2.005, 6.015, 1.418], [-2.005, 10.024, 1.418], [-6.015, 6.015, 1.418], [2.005, 6.015, 1.418], [-2.005, 2.005, 1.418], [-2.005, 8.019, 2.835], [-6.015, 4.01, 2.835], [2.005, 4.01, 2.835], [2.005, 8.019, 2.835], [-2.005, 4.01, 2.835], [0.0, 4.01, 4.253], [0.0, 8.019, 4.253], [-4.01, 4.01, 4.253], [-4.01, 8.019, 4.253], [0.0, 0.0, 4.253], [-0.009, 6.021, 5.664], [-4.012, 1.995, 5.702], [-4.011, 6.015, 5.651], [-3.922, 10.019, 5.666], [-0.084, 2.009, 5.677], [2.066, 6.066, 6.988], [-6.067, 6.004, 6.998], [-2.024, 6.019, 7.107], [-1.954, 9.953, 7.195], [-2.059, 2.05, 7.2], [2.008, 4.041, 8.327], [-5.972, 4.036, 8.46], [1.999, 7.984, 8.513], [-2.077, 4.11, 8.634], [-1.97, 7.907, 8.682], [0.079, 4.515, 9.772], [-3.954, 11.958, 9.847], [-4.154, 7.524, 9.833], [-4.154, 4.646, 10.068], [0.146, 7.345, 10.087], [-0.043, 9.957, 10.949], [0.438, 2.406, 11.169], [-4.589, 9.156, 11.904], [-1.926, 8.612, 12.404], [-4.837, 6.341, 12.395], [-2.086, 5.935, 12.384], [-2.235, 3.256, 12.447], [0.683, 5.56, 12.435], [-4.088, 11.908, 12.569], [-5.252, 3.468, 12.642], [1.081, 8.381, 12.668], [0.412, 2.756, 13.559], [-3.647, 4.71, 14.726], [-2.904, 10.255, 14.748], [-0.445, 7.192, 14.735], [-0.102, 9.972, 14.729], [2.323, 6.744, 14.786], [-3.209, 7.463, 14.796], [-1.41, 1.441, 14.81], [-5.844, 8.063, 14.804], [-6.368, 4.945, 14.83], [-0.928, 4.506, 14.837], [-4.07, 11.936, 16.946], [-2.461, 3.13, 16.942], [-4.855, 6.318, 16.942], [0.761, 5.54, 16.947], [-1.66, 8.736, 16.922], [1.138, 8.351, 17.053], [-5.263, 3.507, 17.051], [0.357, 2.724, 17.009], [-2.049, 5.936, 17.048], [-4.458, 9.128, 17.065], [-6.477, 5.134, 19.086], [-0.847, 4.309, 19.086], [-3.258, 7.527, 19.088], [2.356, 6.737, 19.086], [-0.046, 9.943, 19.091], [-2.857, 10.344, 19.088], [-1.239, 1.527, 19.087], [-3.66, 4.722, 19.088], [-6.078, 7.923, 19.086], [-0.444, 7.132, 19.088], [-5.262, 3.504, 21.131], [0.358, 2.714, 21.16], [-2.04, 5.946, 21.116], [-4.451, 9.136, 21.113], [1.144, 8.34, 21.128], [-4.067, 11.931, 21.222], [-2.458, 3.128, 21.235], [-4.851, 6.32, 21.234], [0.767, 5.536, 21.224], [-1.655, 8.739, 21.274]]}, "structure_relaxed_in_r2scan": {"lattice_angstrom": [[4.01, 8.019, 0.0], [-8.019, 4.01, 0.0], [4.404, -0.073, 38.345]], "species": ["Al", "Al", "Al", "Al", "Al", "Al", "Al", "Al", "Al", "Al", "Al", "Al", "Al", "Zr", "Zr", "Zr", "Zr", "Zr", "As", "As", "As", "As", "Ga", "Ga", "Ga", "Ga", "Ga", "As", "As", "As", "As", "As", "Ga", "Ga", "Ga", "Ga", "Ga", "As", "As", "As", "As", "As", "Ga", "Ga", "Ga", "Ga", "Ga", "As", "As", "As", "As", "As", "Ga", "Ga", "Ga", "Ga", "Ga", "As", "As", "As", "As", "As", "Ga", "Ga", "Ga", "Ga", "Ga", "As", "As", "As", "As", "As", "Ga", "Ga", "Ga", "Ga", "Ga", "As", "As", "As", "As", "As", "Ga", "Ga", "Ga", "Ga", "Ga", "As", "As", "As", "As", "As", "Ga", "Ga", "Ga", "Ga", "Ga", "As", "As", "As", "Zr", "Zr", "As", "Zr", "Zr", "Zr", "Al", "Al", "Al", "Al", "Al", "Al", "Al", "Al", "Al", "Al", "Al", "Al", "Al", "Al", "Al", "Al", "Al", "Al", "Zr", "Zr", "Zr", "Zr", "Zr", "Al", "Al", "Al", "Al", "Al", "Al", "Al", "Al", "Al", "Al", "Zr", "Zr", "Zr", "Zr", "Zr", "Al", "Al", "Al", "Al", "Al"], "cartesian_positions_angstrom": [[-5.283, 4.475, -15.086], [-2.348, 4.054, -15.058], [1.233, 9.1, -15.04], [-1.731, 9.521, -15.029], [0.373, 3.602, -14.983], [-0.026, 0.799, -14.982], [-2.041, 6.779, -14.977], [-4.464, 10.035, -14.966], [-4.836, 7.202, -14.962], [0.735, 6.377, -14.952], [-4.025, 2.792, -13.618], [-3.309, 8.369, -12.995], [2.416, 7.601, -12.903], [-6.725, 3.359, -12.782], [-1.182, 2.47, -12.686], [-0.43, 7.917, -12.703], [-3.7, 5.51, -12.646], [1.714, 4.721, -12.585], [-6.477, 6.002, -12.127], [-0.997, 5.222, -12.076], [-4.091, 2.388, -11.243], [-4.052, 9.836, -11.078], [-1.741, 2.055, -10.01], [1.744, 6.108, -10.002], [-2.56, 5.914, -9.94], [-5.285, 6.033, -9.921], [-2.005, 10.045, -9.662], [1.997, 4.023, -8.586], [-1.984, 7.908, -8.521], [1.955, 8.078, -8.559], [-5.997, 4.118, -8.457], [-2.026, 3.994, -8.468], [-4.031, 8.064, -7.112], [0.008, 3.998, -7.114], [3.967, 8.048, -7.103], [0.009, 7.988, -7.072], [-3.998, 3.985, -7.025], [-4.017, 1.972, -5.653], [-4.014, 6.039, -5.675], [-4.004, 10.049, -5.685], [-0.013, 2.016, -5.673], [0.015, 5.99, -5.67], [2.005, 6.015, -4.253], [-2.005, 2.005, -4.253], [-2.005, 6.015, -4.253], [-2.005, 10.024, -4.253], [-6.015, 6.015, -4.253], [2.005, 8.019, -2.835], [-2.005, 4.01, -2.835], [-2.005, 8.019, -2.835], [-6.015, 4.01, -2.835], [2.005, 4.01, -2.835], [-4.01, 8.019, -1.418], [4.01, 8.019, -1.418], [0.0, 4.01, -1.418], [0.0, 8.019, -1.418], [-4.01, 4.01, -1.418], [-4.01, 10.024, 0.0], [0.0, 2.005, 0.0], [0.0, 6.015, 0.0], [-4.01, 2.005, 0.0], [-4.01, 6.015, 0.0], [-2.005, 6.015, 1.418], [-2.005, 10.024, 1.418], [-6.015, 6.015, 1.418], [2.005, 6.015, 1.418], [-2.005, 2.005, 1.418], [-2.005, 8.019, 2.835], [-6.015, 4.01, 2.835], [2.005, 4.01, 2.835], [2.005, 8.019, 2.835], [-2.005, 4.01, 2.835], [0.0, 4.01, 4.253], [0.0, 8.019, 4.253], [-4.01, 4.01, 4.253], [-4.01, 8.019, 4.253], [0.0, 0.0, 4.253], [-0.011, 6.019, 5.658], [-4.013, 2.0, 5.693], [-4.02, 6.016, 5.645], [-3.921, 10.025, 5.667], [-0.09, 2.008, 5.676], [2.062, 6.068, 6.977], [-6.074, 6.002, 6.995], [-2.031, 6.022, 7.084], [-1.945, 9.968, 7.195], [-2.07, 2.051, 7.195], [2.011, 4.045, 8.316], [-5.991, 4.05, 8.48], [1.979, 7.978, 8.51], [-2.104, 4.115, 8.625], [-1.962, 7.91, 8.657], [0.066, 4.498, 9.746], [-3.99, 11.96, 9.858], [-4.139, 7.573, 9.827], [-4.164, 4.72, 10.082], [0.125, 7.325, 10.097], [-0.037, 9.936, 10.89], [0.503, 2.376, 11.087], [-4.522, 9.16, 11.859], [-1.868, 8.607, 12.447], [-4.819, 6.344, 12.417], [-2.058, 5.91, 12.328], [-2.268, 3.228, 12.501], [0.697, 5.5, 12.442], [-4.059, 11.937, 12.584], [-5.206, 3.478, 12.616], [1.087, 8.358, 12.659], [0.406, 2.73, 13.464], [-3.636, 4.721, 14.756], [-2.866, 10.291, 14.766], [-0.441, 7.15, 14.765], [-0.069, 9.961, 14.763], [2.339, 6.728, 14.783], [-3.23, 7.487, 14.816], [-1.364, 1.469, 14.84], [-5.927, 8.012, 14.849], [-6.369, 4.993, 14.851], [-0.904, 4.431, 14.87], [-4.056, 11.927, 16.94], [-2.457, 3.125, 16.923], [-4.842, 6.318, 16.924], [0.763, 5.537, 16.932], [-1.645, 8.728, 16.902], [1.152, 8.343, 17.049], [-5.254, 3.506, 17.051], [0.364, 2.715, 17.041], [-2.045, 5.932, 17.05], [-4.449, 9.122, 17.052], [-6.463, 5.126, 19.078], [-0.837, 4.321, 19.073], [-3.24, 7.532, 19.083], [2.361, 6.725, 19.076], [-0.042, 9.933, 19.082], [-2.844, 10.334, 19.078], [-1.242, 1.513, 19.078], [-3.65, 4.724, 19.082], [-6.063, 7.927, 19.075], [-0.44, 7.134, 19.078], [-5.253, 3.511, 21.112], [0.368, 2.714, 21.119], [-2.036, 5.941, 21.13], [-4.449, 9.133, 21.115], [1.154, 8.334, 21.113], [-4.054, 11.931, 21.212], [-2.455, 3.119, 21.23], [-4.84, 6.32, 21.226], [0.766, 5.533, 21.193], [-1.647, 8.739, 21.271]]}}], "notes_on_the_results": {"notes": ["in cell 1 the two interfaces together are rich in the semiconductor's anions, as the search could choose among a face's endings and add atoms; a real contact with fewer to draw on could have another barrier", "the chemical potentials given are in the middle of the range that the two crystals allow; the search could add or remove atoms at those, as if from a reservoir, and the interface energy includes what that gained; had the two crystals been their only source, with pure elements left over, the same cells would give about 1.4 J/m², or less if those elements reacted in turn", "the calculated gap is 0.2 to 0.4 eV narrower than the measured one"]}, "run_times": ["structure search with the learned potential PET-MAD, 2 runs (126 to 149 atoms): 547 to 689 s each on 16 vCPUs (AMD EPYC).", "r²SCAN relaxation in our DFT code, 2 runs (126 to 149 atoms): 219 to 454 s each on 16 vCPUs (AMD EPYC).", "r²SCAN single point in our DFT code (126 atoms): 873 s on 16 vCPUs (Intel Xeon).", "r²SCAN single point in our DFT code (149 atoms): 270 s on 16 vCPUs (AMD EPYC)."]}